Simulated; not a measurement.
{"formula": "VMnRuPt", "space_group": "Pmmm", "property": "Bader charges", "method": {"name": "r²SCAN, with Bader's analysis of the density", "program": "our DFT code", "known_error": "In our tests on over 100 crystals, our DFT code's and VASP's mean charges of an element differed by 0.01 e in the median, and by about 0.3 e at most, in perchlorates, where our DFT code's match a calculation with all the electrons."}, "notes": ["A Bader charge is not an oxidation state: in a salt it's usually smaller, and in an alloy it also counts how the atoms share the space.", "Our own script averages the atoms' charges, and gives any maximum of the density on a bond between two like atoms of a non-metal or metalloid to those atoms.", "Electrons between the atoms, as in an electride, count as an atom's unless the density has a maximum there.", "The values leave out spin–orbit coupling.", "The remaining notes are on the crystal's structure and ground state.", "r²SCAN can give a metal moments that are too large, or that the real one lacks, and can choose the wrong order."], "values": {"mean_charges_e": {"V": 1.17, "Mn": 0.75, "Ru": -0.61, "Pt": -1.31}, "mean_basin_volumes_Å3": {"V": 9.7, "Mn": 10.3, "Ru": 16.8, "Pt": 19.3}}, "structure": {"cell": {"a": 3.534, "b": 3.873, "c": 4.095}, "sites": [["V", "1a", 0, 0, 0], ["Mn", "1g", 0, 0.5, 0.5], ["Ru", "1f", 0.5, 0.5, 0], ["Pt", "1d", 0.5, 0, 0.5]], "relaxed_in": "r²SCAN", "starting_structure": "a calculated one from the Alexandria database"}, "ground_state": {"method": "r²SCAN", "program": "our DFT code", "energy_above_hull_meV_per_atom": 137, "magnetic_order": "ferrimagnetic"}, "run_times": {"this_property": ["Our DFT code, r²SCAN single point with Bader charges (4 atoms, 3,696 k-points, spin-polarised): 41 s on 16 vCPUs (AMD EPYC)."]}}